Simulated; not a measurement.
{"formula": "RhTe6I3", "space_group": "R-3c", "property": "point defect", "of": {"defect": "Rh vacancy"}, "method": {"name": "HSE06 supercell at one k-point, with the atoms held where r²SCAN+rVV10 left them after a search in PBEsol, and corrected for its size", "program": "VASP 6.6.1, with our DFT code for the band gap and the permittivities, and pydefect 0.10.1 for the correction"}, "notes": ["Charges from +3 to −1 were calculated, in a supercell of 60 atoms whose images lie 10.0 Å apart. There, at one mean-value k-point, away from Γ, VASP relaxed 19 defect structures with PBEsol, and then, with r²SCAN+rVV10, the best at each charge that the defect held. A relaxation stops, often at its first step in the second functional, once it is predicted to gain under 4 meV more in the first or 8 meV in the second, and that gain is counted. One that runs out of steps may have up to 50 meV left. The size correction (after Kumagai and Oba) uses a static permittivity of 14 to 43 by axis.", "The remaining notes are on the crystal's structure and ground state.", "Without spin–orbit coupling, a narrow gap in r²SCAN+rVV10 of a compound of Sb, Te, Hg or Tl can be too wide as well as too narrow.", "With spin–orbit coupling a gap in r²SCAN+rVV10 is usually too narrow, so it needn't be nearer the real one than the gap without."], "caution": "Some of these results are doubtful; see the notes after them.", "values": {"host_band_gap_eV": 1.43, "stable_charges": [1, -1], "further_charges_may_be_stable": true, "transition_levels": [{"charges": "+1/-1", "above_valence_band_eV": 0.81, "below_conduction_band_eV": 0.62}]}, "structure": {"cell": {"a": 15.436, "c": 9.989}, "sites": [["Rh", "6a", 0, 0, 0.25], ["Te", "36f", 0.0679, 0.1635, 0.095], ["I", "18e", 0.7319, 0, 0.25]], "relaxed_in": "r²SCAN+rVV10", "starting_structure": "a calculated one from the Materials Project"}, "ground_state": {"method": "r²SCAN+rVV10", "program": "our DFT code", "energy_above_hull_meV_per_atom": 0, "magnetic_order": "none"}, "notes_on_the_results": {"notes": ["VASP then ran HSE06 on five of the defect's structures and on the perfect cell, with the atoms held. Those are the states that were stable in r²SCAN or might become so, and the hybrid hasn't tested any other charge. The valence-band top is the perfect cell's highest level, moved by r²SCAN's step from its k-point to the true top, and the gap of 1.4 eV is HSE06's by our DFT code. These values leave out spin–orbit coupling, which narrows the ground state's gap by 0.11 eV.", "As the Fermi level rises through the gap, the defect's charge goes from +1 to −1. (+1/−1) lies 0.81 eV above the valence-band top and 0.62 eV below the conduction-band bottom. It takes more than one electron at once, but there the charge 0 lies 0.03 eV higher, so near that a negative U isn't shown.", "Counting from the valence-band top, the study from r²SCAN+rVV10's energies, in the same gap, has (+1/−1) at 0.80 eV.", "At a charge of +1, one Te atom nearby moves 2.6 Å, into the empty site, and then has 5 Te at 2.91 to 3.16 Å and 1 I at 3.42 Å, and 7 atoms have between them formed 5 Te–Te bonds of 2.91 to 3.26 Å. At a charge of −1, its 6 nearest Te (at first 2.69 Å away) move by up to 0.8 Å outwards and 0.9 Å inwards, and two Te have formed a bond of 2.92 Å.", "At a charge of +1 it has in effect become Te on Rh's site beside a vacancy of Te. No barrier to that change was calculated, so a plain vacancy may persist, with other levels. Only the nearest neighbours are listed, so longer bonds may be left out.", "The remaining notes are on the crystal's structure and ground state.", "The ground state's band edges weren't searched for again with spin–orbit coupling, so its gap with that may be too wide."], "on_the_method": {"known_error": "This sort of defect wasn't checked systematically, but donors' levels deeper than 0.1 eV were 0.3 eV from measured ones on average, and anion vacancies' 0.5 eV."}}, "run_times": {"this_property": ["Our DFT code, r²SCAN single point, 2 runs (20 atoms): 26 s (3×3×3 k-mesh) and 47 s (4×4×4 k-mesh) on 4 vCPUs (AMD EPYC).", "Our DFT code, r²SCAN single point with band energies, 2 runs (20 atoms, 3×3×3 k-mesh): 15 s (bands at 25 k-points) and 18 s (bands at 37 k-points) on 16 vCPUs (AMD EPYC).", "Our DFT code, r²SCAN single point with band energies (20 atoms, 3×3×3 k-mesh, bands at 4 k-points): 22 s on 4 vCPUs (Intel Xeon).", "Our DFT code, HSE06 single point with band energies (20 atoms, 3×3×3 k-mesh, bands at 5 k-points): 4.5 min on 32 vCPUs (Intel Xeon).", "Our DFT code, r²SCAN DFPT Γ-point phonons, permittivity and Born charges with their ground state (20 atoms, 32 k-points, 250-point k-mesh for the density and further k-points of its own for the field's response): 5.4 min on 16 vCPUs (AMD EPYC).", "pydefect, finite-size charge corrections, 33 runs: 2 to 4 s each on 4 vCPUs, summing to 83 s.", "Its runs, timed or not, include those on the perfect crystal, and the semilocal search for the defect's structures."]}}